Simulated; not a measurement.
{"formula": "KRhUSe3", "space_group": "Cmcm", "property": "altermagnetism and spin splitting", "method": {"name": "r²SCAN+rVV10", "program": "dft", "known_error": "Its classing of a given order agreed with a second analysis for all 137 antiferromagnets in our tests, so it is as sure as the calculated order and structure."}, "notes": ["The values leave out spin–orbit coupling.", "The remaining notes are on the crystal's structure and ground state.", "A partly filled 5f shell has several states in r²SCAN, and a calculation can end in one that is up to 0.1 eV per atom above the lowest, with another gap and another ranking of the magnetic orders.", "The moments on uranium are the spins alone, without the orbital moment, which opposes the spin and is usually as large or larger. The real moments on uranium, and their order, may be quite different, or they may vanish.", "r²SCAN puts the filled 5f levels of uranium too high and the empty ones too low, which can close a gap.", "r²SCAN+rVV10 can give a metal moments that are too large, or that the real one lacks, and can choose the wrong order."], "caution": "The crystal's structure or ground state is in some doubt; see the notes after the results.", "structure": {"cell": {"a": 3.805, "b": 15.138, "c": 10.378}, "sites": [["K", "4c", 0, 0.2517, 0.25], ["Rh", "4c", 0, 0.5283, 0.25], ["U", "4a", 0, 0, 0], ["Se", "4c", 0, 0.9275, 0.25], ["Se", "8f", 0, 0.3676, 0.5593]], "relaxed_in": "r²SCAN+rVV10", "starting_structure": "a calculated one from the Open Quantum Materials Database"}, "values": {"is_altermagnet": false, "largest_spin_moment_within_a_sphere_μB": 1.63, "best_other_order_less_best_altermagnet_meV_per_magnetic_atom": -14}, "ground_state": {"method": "r²SCAN+rVV10", "program": "dft", "energy_above_hull_meV_per_atom": 56, "magnetic_order": "antiferromagnetic", "kind_of_order_is_decided_in_this_method": false}, "notes_on_the_results": {"notes": ["In the calculated order, spins are parallel out to 7.61 Å, and opposed in all of the U–U pairs at 7.80 Å and in none at 9.21 Å. The real crystal's pattern can be another.", "It isn't an altermagnet, since a translation takes one spin's atoms to the other's, which makes the two spins' bands the same at every k-point. Of the orders that were searched, the best altermagnet lies 14 meV per U higher. That compares the best order of each sort on the structure and k-points of the search's rougher runs, and so leaves out what each gains by relaxing.", "The remaining notes are on the crystal's structure and ground state.", "The magnetic order is undecided, since the lowest states are too close to rank with confidence."]}}